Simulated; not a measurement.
{"formula": "Sc5Ru4Sn", "space_group": "P4/mmm", "property": "orbital make-up of the electronic states", "method": {"name": "r²SCAN, with Löwdin's projections of the states", "program": "our DFT code", "known_error": "In our tests on 61 crystals, our DFT code and VASP agreed within 0.05 eV on a centre and 1 point on a share nine times in ten, but another choice of orbitals often changes a share by 10 to 60% of itself, and typically moves a centre by 0.1 eV, or by 0.3 for an early metal's d and 0.7 for a metal's p."}, "notes": ["Our DFT code projects the states on free atoms' orbitals, made orthogonal by Löwdin's method, and our own script averages over energy, so counts and shares are approximate.", "A shell's centre is the mean energy of the middle 80% of its filled states, over all its element's atoms, and its marks are the means around their 10% and 90% points. Its count includes its share of the bonds, so a formally empty shell has one too.", "Energies are from the Fermi level, and states are counted down to −12 eV, or −17 for Sc 3d, Sn 5s and Sn 5p. A shell may have gaps between its marks, so its centre is a mean and needn't be a level. Weight in a distant band can pull a mark far out, and the centre too.", "Densities of states are of both spins, and are converged to about 5%, except beside narrow peaks and in dips. Those at the Fermi level are averaged over about 0.1 eV, so beside a steep edge they take in its tail.", "The rest of the states lies in shells that aren't named, such as most elements' outer s, or in no orbital, as between the atoms. Most metals' empty p shells aren't projected on, so their neighbours' counts and shares take in part of that weight.", "The d shell of Sc is wide enough to take in part of the neighbours' states, so its weight in the filled states and at the Fermi level can be too high.", "These states are calculated without spin–orbit coupling, which would split Sn 5p."], "structure": {"cell": {"a": 3.252, "c": 16.542}, "sites": [["Sc", "1a", 0, 0, 0], ["Sc", "2g", 0, 0, 0.1891], ["Sc", "2g", 0, 0, 0.3748], ["Ru", "2h", 0.5, 0.5, 0.0967], ["Ru", "2h", 0.5, 0.5, 0.2902], ["Sn", "1d", 0.5, 0.5, 0.5]], "relaxed_in": "r²SCAN", "starting_structure": "a calculated one from the Open Quantum Materials Database"}, "values": {"filled_shells": {"Sc 3d": {"electrons_per_atom": 1.8, "centre_eV": -1.88, "lower_mark_eV": -3.4, "upper_mark_eV": -0.4}, "Ru 4d": {"electrons_per_atom": 7.5, "centre_eV": -1.77, "lower_mark_eV": -3.0, "upper_mark_eV": -0.6}, "Sn 5s": {"electrons_per_atom": 1.4, "centre_eV": -7.86, "lower_mark_eV": -10.0, "upper_mark_eV": -3.4}, "Sn 5p": {"electrons_per_atom": 3.0, "centre_eV": -3.07, "lower_mark_eV": -6.4, "upper_mark_eV": -0.9}}, "states_at_the_fermi_level_per_eV_per_atom": 0.44, "mean_states_per_eV_per_atom_in_ranges_from_the_fermi_level": {"−1.5 to 0 eV": 1.16, "−0.3 to 0 eV": 0.58, "0 to 0.3 eV": 0.41, "0 to 1.5 eV": 0.39}, "shares_at_the_fermi_level_percent": {"Sc 3d": 43, "Ru 4d": 28, "Sn 5p": 6, "Sn 5s": 1, "the rest": 23}, "states_at_the_fermi_level_per_eV_per_atom_of_its_element": {"Sc 3d": 0.38, "Ru 4d": 0.31, "Sn 5s": 0.028, "Sn 5p": 0.26}}, "ground_state": {"method": "r²SCAN", "program": "our DFT code", "energy_above_hull_meV_per_atom": 16, "magnetic_order": "none"}, "notes_on_the_results": {"notes": ["Within 1.5 eV of the Fermi level the density of states, per eV and atom and averaged over about 0.1 eV, is highest (1.59) at the lower end of that range. Within 1.5 eV of the Fermi level it is lowest (0.21) at +0.80 eV."]}, "run_times": {"this_property": ["Our DFT code, r²SCAN single point with density of states (10 atoms, 363 k-points, 1,600-point k-mesh for the density of states): 19 s on 16 vCPUs (AMD EPYC)."]}}